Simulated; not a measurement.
{"material": "amorphous Fe₇₀B₁₅Cr₁₅", "nominal_atomic_percent": {"B": 15.0, "Cr": 15.0, "Fe": 70.0}, "how_its_cells_were_made": "The learned potential PET-OMat-S 1.0 cooled 4 melts of about 100 atoms (starting temperature 2300 to 2700 K) at 64 to 73 K/ps, with its pressure corrected to DFT's, to 45% of their starting temperature, and then to 300 K in a few ps. VASP, in r²SCAN at one k-point, with collinear spin from a ferromagnetic start, then relaxed each glass's atoms and volume at 0 K. So fast a quench leaves more disorder than a real glass has, and the composition may really crystallise or unmix.", "cell": "Number 1 of 4. One cell's values scatter about the glass's.", "atoms_in_the_cell": {"B": 14, "Cr": 15, "Fe": 68}, "structure": {"method": "A learned potential's quench, relaxed in r²SCAN by VASP.", "cubic_cell_side_angstrom": 10.256, "positions_angstrom": {"B": [[4.45, 1.83, 8.88], [9.91, 1.24, 6.9], [7.01, 6.56, 2.76], [1.64, 0.91, 1.38], [9.68, 9.05, 0.92], [3.28, 5.86, 9.14], [5.2, 9.25, 7.51], [8.6, 8.27, 7.76], [9.55, 4.86, 7.57], [4.61, 8.29, 1.84], [4.89, 7.34, 4.88], [9.91, 4.31, 4.41], [1.1, 7.58, 6.05], [3.97, 4.79, 1.66]], "Cr": [[10.05, 0.87, 4.61], [9.14, 7.14, 5.79], [0.65, 5.53, 5.75], [2.79, 2.81, 2.04], [4.96, 2.02, 0.87], [9.74, 2.77, 8.73], [2.33, 0.84, 3.52], [8.44, 7.08, 9.8], [1.96, 1.19, 6.17], [1.97, 5.16, 0.82], [6.33, 2.63, 5.01], [6.3, 4.65, 6.91], [3.6, 8.7, 6.19], [8.53, 0.26, 8.27], [2.6, 4.91, 3.5]], "Fe": [[10.02, 5.06, 10.0], [6.09, 4.44, 0.93], [8.04, 0.86, 5.94], [3.7, 3.86, 9.94], [10.03, 9.33, 6.51], [0.06, 6.89, 7.89], [1.67, 7.05, 9.64], [3.92, 8.97, 3.77], [3.93, 8.03, 8.89], [4.58, 2.52, 6.8], [1.78, 8.84, 7.74], [5.08, 10.04, 9.76], [7.34, 1.71, 10.0], [3.55, 0.26, 7.9], [7.74, 6.35, 7.51], [5.86, 3.25, 8.89], [0.63, 7.36, 3.83], [2.84, 1.19, 10.01], [4.91, 6.33, 2.96], [9.95, 0.8, 0.26], [7.81, 2.72, 7.34], [2.64, 6.54, 7.22], [4.07, 6.52, 0.65], [0.95, 0.72, 8.46], [4.93, 3.7, 3.05], [7.04, 0.32, 3.96], [6.17, 0.81, 7.84], [1.64, 9.25, 0.26], [0.56, 9.53, 2.53], [3.63, 2.58, 4.65], [5.7, 5.95, 9.2], [0.2, 4.5, 2.35], [8.94, 5.99, 3.62], [3.49, 10.1, 1.63], [5.13, 0.3, 5.65], [5.28, 7.03, 6.95], [7.02, 4.57, 3.45], [0.07, 3.19, 6.33], [2.83, 6.84, 4.82], [8.58, 0.51, 2.14], [0.27, 1.96, 2.4], [4.08, 4.69, 7.72], [2.47, 2.63, 8.17], [7.79, 9.51, 0.14], [6.09, 10.01, 1.72], [8.2, 5.57, 1.31], [2.54, 4.03, 6.1], [6.62, 8.34, 8.66], [2.54, 7.53, 2.25], [8.78, 3.14, 1.06], [8.71, 2.74, 3.86], [6.87, 2.29, 2.33], [7.05, 8.87, 6.24], [0.2, 7.08, 1.37], [1.41, 4.75, 8.32], [8.89, 8.97, 4.27], [6.26, 7.48, 0.92], [6.84, 6.57, 4.97], [1.22, 3.02, 4.28], [4.82, 1.15, 3.27], [1.61, 9.25, 4.83], [8.35, 4.57, 5.73], [10.04, 8.85, 9.18], [8.33, 8.1, 2.18], [1.11, 2.88, 0.19], [4.65, 5.08, 5.23], [7.84, 4.46, 9.2], [6.21, 8.38, 3.52]]}}, "density": {"method": "The volume that VASP's r²SCAN gave after the learned potential's quench.", "known_error": "Against 31 measured amorphous metals it was 3% high on average, and its root-mean-square error in a change was 9%.", "g_per_cm3": 7.28}}